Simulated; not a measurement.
{"formula": "Rb3AgU2Se6", "space_group": "C2/m", "property": "plasma frequency and Fermi velocity", "method": {"name": "r²SCAN+rVV10", "program": "The DFT code and BoltzTraP2 26.3.1", "known_error": "In our tests on 28 metals, its plasma frequencies missed the measured ones by 13% in the median and were mostly too high, most of all in the magnets Fe and FeSn, at 1.7 and 2.6 times the measured."}, "notes": ["BoltzTraP2 interpolated the bands from 3693 irreducible k-points. The sums over the Fermi surface are at 300 K, without spin–orbit coupling. The plasma frequency is Drude's, unscreened. All electrons are taken to have one mean free path λ, which isn't calculated. Correlations that make electrons heavier are left out.", "In reality an actinide's 5f bands are much changed by spin–orbit coupling and by correlation, which are left out, so these figures are only a rough guide wherever those bands reach the Fermi level.", "These are the figures of the magnetic order that is given, and can change much with that order.", "The remaining notes are on the crystal's structure and ground state.", "A partly filled 5f shell has several states in r²SCAN, and a calculation can end in one that is up to 0.1 eV per atom above the lowest, with another gap and another ranking of the magnetic orders.", "The ground state's moments on uranium are the spins alone, without the orbital moments that spin–orbit coupling brings. The real moments on uranium, and their order, may be quite different, or they may vanish.", "r²SCAN puts the filled 5f levels of uranium too high and the empty ones too low, which can close a gap, and then makes its magnetic order unreliable.", "The ground state's two gaps alone don't show whether spin–orbit coupling has inverted the bands.", "r²SCAN+rVV10 can give a metal moments that are too large, or that the real one lacks, and can choose the wrong order."], "caution": "Some of these results are doubtful; see the notes after them.", "structure": {"cell": {"a": 7.291, "b": 12.64, "c": 8.241, "beta": 106.87}, "sites": [["Rb", "2a", 0, 0, 0], ["Rb", "4g", 0, 0.3429, 0], ["Ag", "2d", 0, 0.5, 0.5], ["U", "4h", 0, 0.1674, 0.5], ["Se", "4i", 0.218, 0, 0.6943], ["Se", "8j", 0.2417, 0.3245, 0.7008]], "relaxed_in": "r²SCAN+rVV10", "starting_structure": "a calculated one from the Alexandria database"}, "values": {"plasma_frequency_eV": 0.37, "rms_fermi_velocity_1e5_m_per_s": 1.11, "resistivity_times_mean_free_path_1e-16_ohm_m2": 438, "lowest_plasma_frequency_eV": 0.05, "highest_plasma_frequency_eV": 0.51, "resistivity_times_mean_free_path_along_best_axis_1e-16_ohm_m2": 233, "resistivity_times_mean_free_path_along_worst_axis_1e-16_ohm_m2": null, "spin_polarisation_of_current_percent": 100}, "ground_state": {"method": "r²SCAN+rVV10", "program": "dft", "energy_above_hull_meV_per_atom": 45, "magnetic_order": "ferromagnetic", "kind_of_order_is_decided_in_this_method": false}, "notes_on_the_results": {"notes": ["The plasma frequency is 0.51 eV along a, 0.38 along b and 0.05 normal to the ab plane, with a root mean square of 0.37.", "The resistivity times λ is 233 × 10⁻¹⁶ Ω m² along a, 403 along b and 13000 normal to the ab plane, with a harmonic mean of 438. A product of over 999 isn't given as a value, since it is only rough, and the k-mesh's noise can make it far too low.", "The mean plasma frequency is 0.37 eV for the majority spin and 0.00 eV for the minority spin, which add in squares. In these sums the two spins have 0.13 and 0.00 states per eV and atom. With one relaxation time, the current's spin polarisation is 100%, in favour of the majority spin.", "A plasma frequency under 0.2 eV may be mostly the k-mesh's noise.", "In this method it has few carriers, whose number rests on a slight overlap of the bands, so these figures are only rough.", "The remaining notes are on the crystal's structure and ground state.", "The magnetic order is undecided, since the states that were compared may fill their orbitals differently.", "The gap depends on the magnetic order: on the k-points of the final runs in r²SCAN+rVV10, an order with opposed spins at +18.4 meV per U has a gap of about 0.4 eV, where the given order has none.", "The ground state's bands, in r²SCAN+rVV10, touch or overlap only slightly, and that functional can close a real gap."]}, "run_times": {"this_property": ["r²SCAN+rVV10 single point with band energies, 15 runs (12 atoms, 240 k-points, spin-polarised): from 2.5 min (bands at 185 k-points) to 26 min (bands at 616 k-points) on 16 vCPUs (Intel Xeon), summing to 1.9 h.", "BoltzTraP2, band interpolation and Boltzmann transport, 4 runs (12 atoms, 4 bands): from 2 s (72 irreducible k-points) to 6 s (1,288 irreducible k-points) on 4 vCPUs (AMD EPYC), summing to 14 s.", "BoltzTraP2, band interpolation and Boltzmann transport (12 atoms, 4 bands, 3,693 irreducible k-points): 25 s on 32 vCPUs (AMD EPYC).", "Together these used 30 vCPU-hours."]}}